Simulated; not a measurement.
{"formula": "C7H9Cl4Hg2NO", "space_group": "P-1", "property": "surface energy and band edges", "of": {"face": "(0 1 0)", "termination": "Hg, with Cl at 0.45 Å beneath it as cut"}, "method": {"name": "r²SCAN+rVV10 on a slab, with HSE06 for the band edges that are marked so", "program": "dft", "known_error": "In our tests on ten faces, ionisation energies were on average 0.4 eV off in HSE06 and 0.8 in r²SCAN, and up to 1.1 and 1.7 too low (MgO), and seven faces' affinities 0.3 and 0.4 eV off on average, and up to 0.9 and 1.2; the surface energy is untested."}, "notes": ["Layers, chains or molecules can stay where the learned potential left them, with forces under the limit, so the outer atoms' moves are unsure.", "The slab is bare and stoichiometric. A learned potential (PET-OMat) chose its cut and starting positions, from which r²SCAN+rVV10 relaxed it, with its middle held. A reconstruction may have been missed.", "The values leave out spin–orbit coupling.", "The remaining notes are on the crystal's structure and ground state.", "The gap in r²SCAN+rVV10 is typically 20 to 30% too narrow, by our tests."], "caution": "Some of these results are doubtful; see the notes after them.", "values": {"surface_energy_J_per_m2": 0.34, "ionisation_energy_eV": 7.43, "electron_affinity_eV": 4.15, "ionisation_energy_hse06_eV": 7.91, "electron_affinity_hse06_eV": 3.78, "gap_at_face_eV": 3.28, "tensile_surface_stress_averaged_over_directions_N_per_m": 0.2, "outer_atoms_move_out_from_slab_middle_A": {"Hg": -0.85}}, "structure": {"cell": {"a": 7.367, "b": 9.484, "c": 9.542, "alpha": 77.06, "beta": 78.83, "gamma": 87.79}, "sites": [["N", "2i", 0.2197, 0.1885, 0.0246], ["H", "2i", 0.0562, -0.0098, 0.3533], ["H", "2i", 0.0622, 0.1815, 0.2965], ["H", "2i", 0.1721, 0.8368, 0.1847], ["H", "2i", 0.2529, 0.8167, 0.9243], ["H", "2i", 0.2873, 0.2806, 0.8039], ["H", "2i", 0.3044, 0.0455, 0.7283], ["H", "2i", 0.279, 0.0979, 0.4628], ["H", "2i", 0.3885, 0.9812, 0.35], ["H", "2i", 0.5165, 0.7516, 0.6744], ["Hg", "2i", 0.2312, 0.5158, 0.5508], ["Hg", "2i", 0.2564, 0.3931, 0.0773], ["C", "2i", 0.1411, 0.0826, 0.2877], ["C", "2i", 0.1855, 0.0679, 0.1322], ["C", "2i", 0.1982, 0.9327, 0.0971], ["C", "2i", 0.2423, 0.9218, 0.9521], ["C", "2i", 0.2617, 0.1793, 0.8836], ["C", "2i", 0.2723, 0.0479, 0.8433], ["C", "2i", 0.3167, 0.0844, 0.3501], ["O", "2i", 0.4331, 0.2001, 0.2617], ["Cl", "2i", 0.0487, 0.307, 0.5583], ["Cl", "2i", 0.1394, 0.5649, 0.8192], ["Cl", "2i", 0.3667, 0.5805, 0.1622], ["Cl", "2i", 0.465, 0.7026, 0.4661]], "relaxed_in": "r²SCAN+rVV10", "starting_structure": "a measured one from the Crystallography Open Database", "slab": {"atoms": 144, "thickness_A": 27.7, "surface_cell": {"a": 7.37, "b": 9.54, "gamma": 101.2}}}, "ground_state": {"method": "r²SCAN+rVV10", "program": "dft", "energy_above_hull_meV_per_atom": 179, "magnetic_order": "none"}, "notes_on_the_results": {"notes": ["Relaxing forms new Hg–Cl bonds of 2.35 Å in place of severed ones.", "It moves Cl atoms by up to 1.5 Å, so the values are of a face that has rearranged, and may no longer end as it was cut.", "The cut breaks 8.7 Hg–Cl (2.34 to 2.89 Å) bonds per nm², besides 2.9 Hg–Cl (3.00 Å) contacts, for the two new faces together.", "Another cut of this face gives 0.19 J/m²."]}, "run_times": {"this_property": ["The learned potential PET-OMat, first guess at the structure, which DFT may not use (48 atoms): 13 s on 4 vCPUs (Intel Xeon).", "The learned potential PET-OMat, screening and relaxations of candidate slabs, 4 runs: from 3.8 min (at most 128 atoms, 1 face) to 25 min (at most 128 atoms, 10 faces) on 16 vCPUs, summing to 42 min.", "r²SCAN+rVV10 relaxation in a fixed cell, 10 runs (cell with vacuum): from 92 s (96 atoms, 4 k-points, 18 steps) to 11 min (240 atoms, 4 k-points, 23 steps) on 16 vCPUs, summing to 36 min.", "r²SCAN+rVV10 single point, 18 runs: from 9 s (48 atoms, 20 k-points) to 91 s (240 atoms, 4 k-points, cell with vacuum) on 16 vCPUs, summing to 9.9 min.", "r²SCAN+rVV10 single point with band energies, 7 runs: from 8 s (48 atoms, 12 k-points, bands at 1 k-point) to 6.8 min (240 atoms, 4 k-points, bands at 14 k-points, cell with vacuum) on 16 vCPUs, summing to 13 min.", "HSE06 single point with band energies (48 atoms, 12 k-points, bands at 2 k-points): 69 s on 32 vCPUs (AMD EPYC).", "HSE06 single point, 5 runs (cell with vacuum): from 91 s to 2.7 min (both of those: 96 atoms, 4 k-points) on 16 vCPUs, summing to 9.7 min.", "Together these used 30 vCPU-hours.", "These runs were for 5 cuts of its faces together."]}}